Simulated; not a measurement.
{"material": "amorphous B₆₈N₃₂ at 3.021 g/cm³", "family": "covalent amorphous films", "design": {"base": "B", "second": "N", "second_percent": 32, "third": null, "third_percent": 0, "fourth": null, "fourth_percent": 0, "packing": 96}, "nominal_atomic_percent": {"B": 68.0, "N": 32.0}, "method": "One cell of this glass, which learned potentials quenched from the melt and DFT then relaxed. One cell's values scatter about the glass's. Springs hindered gas molecules from forming while it was hot, and where there is Si they also hinder any O from bonding to C or H. The density is an input. So fast a quench leaves far more dangling bonds than a real film has, and the composition may really crystallise or unmix. VASP then calculated the cells in r²SCAN+rVV10 at one k-point, without spin. A cell counts as relaxed if no force is over 0.15 eV/Å. A learned potential proposes how the ions follow a strain or a field, and directions in which it slides are pinned. That can leave one cell's modulus a fifth too high. The moduli are Voigt's averages, an upper bound. Neighbours are counted within 0.4 Å of the sum of their covalent radii but not across four-membered rings, and their means are over the atoms other than hydrogen. The mean bond length averages each kind of bond's median, and leaves out bonds to hydrogen. The formation energy is from the elements' crystals and molecules, whose runs had their own cutoff and k-meshes, with no correction. The electrons' responses are plain r²SCAN's. The spectrum is of independent electrons on a finer mesh, with the empty bands raised by HSE06's shift. The index is at 633 nm, from ε∞ in a finite field, with that spectrum's dispersion. A defect's absorption can pull a cell's index below √ε∞.", "check_against_measurements": {"summary": "Against measurements on deposited films, at their measured densities, this method's mean error, and its root-mean-square error in a change, were: Young's modulus 15% high and 31% (9 cases, and 4 with no value); index 31% high and 76% (10 cases, and 7 with no value); dielectric constant κ 4% low and 23% (13 cases, and 1 with no value). Over amorphous materials of all sorts, they were 1% high and 2% for 50 bond lengths, and 1% high and 13% for 53 coordination numbers. The index did no better than predicting no change. No formation energy or thermal conductivity was compared.", "properties": {"Young's modulus": {"bar": "missed, with an error in a change of 31%, against a bar of 22% and 143% for predicting no change", "least_change_taken_as_resolved": "37%"}, "dielectric constant κ": {"bar": "missed, with an error in a change of 23%, against a bar of 15% and 40% for predicting no change", "least_change_taken_as_resolved": "27%"}, "mean bond length": {"bar": "missed, with an error in a change of 2.7% among films, against a bar of 2% and 22% for predicting no change", "least_change_taken_as_resolved": "4%"}, "mean coordination number": {"bar": "missed, with an error in a change of 13% (15% among films), against a bar of 10% and 69% for predicting no change", "least_change_taken_as_resolved": "17%"}}, "failed": {"refractive index": "an error in a change of 76%, against a bar of 3.5% and 18% for predicting no change"}}, "atoms_in_the_cell": {"B": 68, "N": 32}, "density_g_per_cm3": 3.021, "youngs_modulus_gpa": 504.883, "mean_coordination": 4.56, "mean_bond_length_angstrom": 1.648, "formation_energy_ev_per_atom": -0.385, "pressure_gpa": 13.481, "bulk_modulus_gpa": 304.08, "shear_modulus_gpa": 206.366, "hse06_gap_between_levels_at_gamma_ev": 0.665, "failures": ["It gave no response to a field. Its ε∞ was very uneven or far too large, as a level in the gap can make it, and is left out."], "structure_from_the_learned_potential": {"cubic_cell_side_angstrom": 8.664, "positions_angstrom": {"B": [[2.072, 7.758, 3.353], [1.789, 5.816, 1.479], [4.586, 4.231, 3.172], [2.145, 5.006, 3.28], [8.623, 2.327, 6.347], [3.834, 8.308, 0.422], [4.045, 0.646, 2.894], [5.225, 2.901, 1.13], [5.319, 7.813, 4.434], [2.214, 7.853, 5.051], [0.208, 7.975, 6.613], [2.621, 6.846, 6.65], [5.335, 1.709, 3.24], [6.022, 0.297, 2.523], [3.316, 8.573, 6.142], [3.749, 3.502, 6.509], [0.556, 7.862, 4.141], [7.567, 8.017, 2.094], [8.349, 5.627, 3.08], [6.653, 6.797, 7.152], [3.192, 1.019, 1.479], [0.495, 3.431, 2.001], [7.493, 3.592, 4.683], [8.39, 4.886, 6.774], [0.714, 8.647, 2.623], [4.732, 8.279, 7.268], [0.466, 8.106, 1.079], [6.251, 0.661, 0.677], [3.827, 5.624, 0.047], [1.264, 1.385, 5.387], [0.118, 6.12, 8.339], [6.858, 1.057, 3.96], [1.451, 7.343, 7.875], [2.258, 0.812, 2.918], [0.45, 2.306, 3.204], [0.309, 0.162, 8.185], [5.174, 5.935, 1.159], [1.441, 0.964, 1.329], [2.826, 3.442, 1.303], [1.597, 2.253, 6.782], [5.869, 3.356, 8.222], [4.122, 6.007, 6.963], [6.844, 5.894, 0.865], [6.987, 3.367, 2.745], [4.977, 0.349, 5.646], [6.307, 5.862, 3.288], [7.486, 4.3, 0.408], [5.986, 4.564, 6.316], [4.782, 4.002, 4.809], [5.874, 2.113, 6.227], [4.05, 6.763, 2.448], [4.064, 1.723, 8.155], [1.371, 2.613, 0.825], [0.861, 1.733, 8.191], [6.864, 0.395, 5.596], [2.767, 2.904, 3.98], [1.371, 4.381, 5.833], [7.342, 6.623, 5.245], [4.502, 1.6, 4.678], [2.652, 1.165, 7.34], [7.592, 8.232, 0.282], [0.916, 6.283, 6.717], [7.632, 1.23, 8.08], [5.437, 4.707, 0.217], [1.588, 3.997, 8.388], [1.302, 6.223, 5.106], [6.929, 2.36, 0.493], [2.877, 8.232, 7.687]], "N": [[0.051, 4.599, 8.238], [8.608, 3.733, 5.778], [6.159, 3.408, 5.403], [1.673, 1.942, 4.036], [7.413, 6.807, 8.449], [5.512, 3.08, 2.591], [7.344, 6.488, 2.251], [6.133, 6.692, 4.465], [7.421, 7.785, 6.202], [8.614, 6.505, 4.355], [4.86, 2.645, 7.279], [4.731, 8.015, 3.085], [7.702, 2.312, 3.722], [4.99, 0.484, 8.5], [1.067, 6.799, 0.612], [3.084, 3.797, 2.835], [3.836, 2.362, 0.868], [0.874, 8.634, 5.404], [5.227, 6.949, 7.166], [3.746, 2.855, 5.065], [7.282, 1.558, 6.619], [2.18, 3.67, 6.928], [7.695, 3.298, 1.453], [2.583, 6.434, 2.702], [4.117, 6.922, 0.908], [7.281, 4.624, 3.563], [5.002, 5.564, 2.609], [4.543, 4.79, 6.193], [1.996, 4.991, 4.711], [0.855, 4.931, 2.376], [2.605, 4.832, 0.572], [7.082, 5.516, 6.406]]}}, "structure_relaxed_by_dft": {"cubic_cell_side_angstrom": 8.664, "positions_angstrom": {"B": [[2.054, 7.824, 3.315], [1.759, 5.82, 1.491], [4.611, 4.244, 3.156], [2.144, 5.024, 3.302], [8.618, 2.359, 6.446], [3.789, 8.36, 0.426], [4.047, 0.616, 2.817], [5.211, 2.924, 1.129], [5.304, 7.81, 4.424], [2.218, 7.829, 5.035], [0.197, 7.952, 6.618], [2.532, 6.818, 6.6], [5.31, 1.71, 3.202], [6.006, 0.262, 2.53], [3.343, 8.569, 6.082], [3.783, 3.505, 6.485], [0.518, 7.899, 4.143], [7.469, 7.997, 2.073], [8.36, 5.6, 3.101], [6.662, 6.79, 7.149], [3.129, 1.062, 1.447], [0.568, 3.287, 2.079], [7.511, 3.578, 4.702], [8.405, 4.926, 6.795], [0.598, 0.132, 2.662], [4.714, 8.292, 7.281], [0.385, 8.124, 1.14], [6.217, 0.642, 0.672], [3.829, 5.672, 0.058], [1.448, 1.303, 5.397], [0.121, 6.101, 8.347], [6.75, 1.11, 4.025], [1.43, 7.345, 7.912], [2.288, 0.812, 2.939], [0.435, 2.041, 3.212], [0.328, 0.177, 8.238], [5.174, 5.964, 1.143], [1.378, 0.999, 1.241], [2.848, 3.557, 1.314], [1.607, 2.233, 6.746], [5.864, 3.383, 8.26], [4.125, 6.021, 6.944], [6.839, 5.83, 0.857], [7.024, 3.343, 2.767], [4.989, 0.324, 5.647], [6.303, 5.864, 3.291], [7.551, 4.255, 0.449], [5.987, 4.597, 6.291], [4.805, 4.022, 4.795], [5.932, 2.167, 6.263], [4.024, 6.768, 2.444], [4.051, 1.747, 8.108], [1.354, 2.664, 0.702], [0.852, 1.726, 8.131], [6.802, 0.399, 5.639], [2.81, 2.899, 3.974], [1.4, 4.276, 5.77], [7.345, 6.636, 5.239], [4.601, 1.61, 4.686], [2.661, 1.15, 7.3], [7.566, 8.209, 0.259], [0.871, 6.301, 6.777], [7.605, 1.193, 8.105], [5.415, 4.739, 0.194], [1.643, 4.019, 8.328], [1.353, 6.218, 5.198], [6.926, 2.353, 0.499], [2.862, 8.204, 7.631]], "N": [[0.084, 4.577, 8.269], [8.626, 3.734, 5.805], [6.19, 3.429, 5.42], [1.77, 1.882, 4.047], [7.4, 6.773, 8.446], [5.522, 3.091, 2.559], [7.329, 6.459, 2.243], [6.132, 6.692, 4.464], [7.413, 7.797, 6.215], [8.648, 6.516, 4.368], [4.89, 2.666, 7.279], [4.7, 7.995, 3.071], [7.679, 2.288, 3.789], [4.966, 0.51, 8.482], [1.024, 6.814, 0.665], [3.091, 3.825, 2.837], [3.785, 2.423, 0.837], [0.865, 8.625, 5.424], [5.216, 6.969, 7.146], [3.804, 2.859, 5.044], [7.302, 1.578, 6.634], [2.218, 3.657, 6.891], [7.764, 3.221, 1.474], [2.552, 6.463, 2.706], [4.104, 6.962, 0.896], [7.294, 4.608, 3.577], [4.988, 5.576, 2.594], [4.54, 4.817, 6.162], [2.018, 4.979, 4.732], [0.869, 4.868, 2.412], [2.613, 4.88, 0.565], [7.085, 5.516, 6.414]]}}, "run_times": ["melt and quenches on learned NEPs in LAMMPS, and an anneal on PET-MAD-S 1.6, 6 runs (100 atoms): 4,889 to 7,461 s each on 4 vCPUs (AMD EPYC).", "r²SCAN+rVV10 relaxation in VASP, 4 runs (100 atoms): 348 to 766 s each on 16 vCPUs (AMD EPYC, Intel Xeon).", "r²SCAN response to a field in VASP, 2 runs (100 atoms): 592 to 1,301 s each on 16 vCPUs (AMD EPYC, Intel Xeon).", "r²SCAN+rVV10 force constants in VASP, 2 runs (100 atoms): 586 to 637 s each on 16 vCPUs (AMD EPYC).", "r²SCAN+rVV10 elastic constants in VASP, 3 runs (100 atoms): 423 to 1,035 s each on 16 vCPUs (AMD EPYC, Intel Xeon).", "HSE06 levels in VASP, 3 runs (100 atoms): 49 to 71 s each on 16 vCPUs (AMD EPYC).", "r²SCAN optical spectrum in VASP, 3 runs (100 atoms): 169 to 326 s each on 16 vCPUs (AMD EPYC, Intel Xeon).", "r²SCAN response to a field in VASP, with no result: 3,509 s on 16 vCPUs (AMD EPYC).", "r²SCAN+rVV10 elastic constants in VASP, with no result: 351 s on 16 vCPUs (AMD EPYC)."]}